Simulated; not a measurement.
{"material": "amorphous SiO₂/largely crystalline HfO₂ with an oxide layer of Eu", "family": "dipole layers between amorphous silica and largely crystalline hafnia", "design": {"dopant": "Eu", "codopant": null, "share": 50}, "added_cations_1e14_per_cm2": {"Eu": 7.26}, "method": "Learned potentials made this structure. NEP89 quenched the two films, and PET-MAD relaxed them, and then, with every mass set to 25 u, melted the middle of the stack at 5000 K, held it at 3200 K for 4.5 ps, cooled it to 1400 K in 9 ps and then to 100 K, and relaxed it. r²SCAN in VASP at 420 eV (PAW, Γ point, dipole correction) then relaxed it for up to 12 steps, towards 0.12 eV/Å. Atoms tagged 0 stayed where the potentials put them, and those tagged 2 moved as one body. A threshold shift is the vacuum step of a blank, which is the same stack with a layer of HfO₂, less this stack's. The learned potential is poor for open 4f shells, so it melted Y in place of Eu, and only the DFT relaxation tells the two apart. There Eu is trivalent, with its 4f electrons held in the core, so their levels are left out of the gap. Our DFT code has no PAW file of Eu, Gd or Yb with 4f in the core, so VASP calculated these cells. The undoped ones are our DFT code's.", "check_against_measurements": "This method missed its check: for six elements, differences between mean shifts were 0.32 V off, where 0.25 was allowed and predicting no change gives 0.44. That supports a large change's direction, and not its size. The other quantities are unchecked. No measured shift was compared for Eu.", "limits": "There is no silicon channel, gate metal or fixed charge, and the layer was put at the interface by hand. The potentials have no explicit long-range electrostatics. PET-MAD's energies favour large dipoles more than r²SCAN's do, so it probably exaggerates differences between layers. The slab's free faces can set its gap. The melt's height is fixed by an assumed volume for each oxide, which the added thickness mostly repeats.", "note": "This is one small glass. Its step scatters from glass to glass by 0.6 to 1.2 V, depending on the layer, so only the mean of many is a prediction. A state's shares are of its weight inside VASP's PAW spheres, and another division would give other shares.", "zero_of_the_shifts": "The blank only adds HfO₂ to HfO₂, which should shift nothing, yet its vacuum step lies 0.26 ± 0.05 V from that of the stack with no layer, for an unknown cause. So the zero of these shifts is unsure by about that much, and those from the blank were mostly more negative than the measured ones.", "threshold_shift_of_all_cells_V": {"mean": -0.406, "standard_error": 0.071, "cells": 128, "mean_from_the_stack_with_no_layer": -0.141}, "r2SCAN": {"vacuum_step_hafnia_less_silica_eV": -0.479, "slab_gap_eV": 4.06, "highest_filled_state_shares": {"O": 0.92, "Si": 0.0, "Hf": 0.01, "Eu": 0.06}, "lowest_empty_state_shares": {"O": 0.15, "Si": 0.04, "Hf": 0.06, "Eu": 0.75}, "threshold_shift_V": -0.295, "largest_force_left_eV_per_angstrom": 0.071, "dopants": {"Eu": {"effective_coordination_number": 5.48, "oxygen_bond_angstrom": 2.321, "share_of_its_oxygens_on_Si": 0.53, "share_of_its_oxygens_on_Hf": 0.62}}, "Si_O_Si_bridges": 38, "oxygens_on_one_Si": 20, "O_O_bonds": 0}, "structure_from_the_learned_potentials": {"cell_angstrom": [10.5, 10.5, 29.0], "elements": "O O O O O O Si O O O O Si O Si O O O O O O Si Si O O O Si O O Si Si O O Si O O O Si Si O O O Si O Si O Si O O O O O Si Si Si O O Si Si O Si O Si O Si O O O Si O O O Si O O O Hf O O O Hf Hf Hf O O O Hf Hf O O O O O O O O O O O Hf O O Hf O Hf O Hf O O Hf Hf O O Hf O O Hf Hf Hf O O O O O Hf Hf Hf O O O O O O Hf O O O Hf Hf O O Hf Hf O O O O O O O O O Eu Eu Eu O O O O Eu Eu Eu Eu Eu O", "tags": "10001101011011010100010001101011110100110100101110011000110110110010001012112222121121221212222111111221211221212112211222212111121221121112221211111111111111111111", "positions_angstrom": [[5.651, 1.269, 18.002], [0.661, 9.747, 8.165], [6.392, 0.08, 5.9], [7.056, 6.276, 7.79], [7.468, 2.115, 11.457], [6.719, 4.258, 9.771], [3.548, 4.322, 8.412], [8.638, 0.615, 14.669], [1.014, 5.761, 5.542], [8.552, 7.866, 13.141], [9.065, 8.183, 9.288], [2.032, 4.522, 5.841], [2.507, 8.121, 9.256], [7.699, 9.027, 9.62], [0.21, 8.219, 6.047], [8.896, 2.246, 9.449], [8.786, 9.761, 6.89], [3.259, 5.513, 9.523], [6.623, 9.384, 8.315], [3.448, 2.837, 9.059], [7.683, 5.137, 8.721], [7.103, 8.31, 12.522], [4.848, 4.446, 7.443], [6.923, 8.059, 5.965], [3.56, 4.6, 5.189], [9.947, 6.782, 9.396], [2.984, 7.07, 11.676], [0.083, 6.417, 7.954], [1.864, 9.604, 9.255], [8.781, 2.547, 7.915], [10.15, 1.398, 11.542], [4.104, 9.853, 13.226], [7.099, 0.182, 14.4], [6.928, 9.934, 12.885], [0.452, 0.403, 5.787], [2.525, 1.264, 12.171], [10.4, 6.648, 6.344], [6.131, 1.59, 6.468], [3.446, 5.011, 14.085], [9.802, 5.16, 15.382], [1.228, 3.154, 5.392], [2.612, 3.774, 14.745], [7.602, 1.926, 7.027], [0.953, 1.858, 6.353], [0.731, 6.614, 10.372], [5.069, 4.354, 5.836], [8.767, 5.74, 9.789], [6.911, 8.316, 10.86], [5.221, 3.08, 11.824], [2.431, 1.623, 6.963], [10.278, 2.245, 7.407], [1.072, 0.598, 11.855], [8.743, 1.359, 10.75], [3.51, 1.493, 8.155], [5.62, 2.829, 5.516], [5.017, 1.381, 7.621], [10.042, 6.134, 16.648], [6.663, 3.606, 11.287], [8.871, 6.285, 5.857], [2.406, 6.776, 10.23], [1.2, 9.985, 10.678], [7.275, 6.494, 6.199], [7.185, 4.57, 12.469], [0.732, 5.154, 19.092], [2.263, 4.556, 7.453], [8.531, 4.134, 7.783], [8.214, 10.422, 10.267], [10.399, 9.663, 6.72], [6.222, 5.468, 5.444], [3.064, 0.186, 8.964], [0.348, 6.503, 19.983], [7.186, 9.444, 6.779], [7.306, 9.06, 19.968], [3.855, 10.22, 23.798], [10.275, 7.621, 16.134], [5.745, 7.583, 19.657], [9.092, 2.573, 21.797], [7.352, 7.78, 23.753], [7.358, 10.222, 23.801], [5.603, 3.821, 23.381], [3.977, 2.237, 16.869], [7.354, 1.162, 22.276], [0.037, 8.922, 19.229], [7.294, 1.287, 20.113], [3.853, 2.527, 23.748], [8.855, 7.708, 19.327], [3.858, 6.407, 22.275], [9.105, 0.043, 21.987], [10.46, 3.875, 19.649], [3.852, 4.97, 23.806], [2.274, 4.746, 19.357], [2.098, 2.567, 21.796], [0.358, 4.967, 23.811], [9.1, 7.821, 21.795], [5.607, 0.044, 21.984], [2.811, 3.932, 16.384], [2.117, 1.802, 17.943], [3.603, 0.446, 16.06], [2.262, 2.707, 19.692], [7.403, 6.526, 20.185], [5.504, 3.754, 16.459], [5.607, 9.072, 23.373], [5.6, 2.57, 21.793], [2.713, 0.305, 14.196], [7.353, 4.972, 23.81], [8.921, 2.548, 19.353], [5.413, 8.921, 18.095], [0.348, 2.525, 23.751], [9.102, 3.822, 23.385], [5.615, 2.469, 19.66], [5.606, 5.291, 21.991], [3.827, 1.508, 20.248], [7.355, 6.41, 22.281], [4.15, 3.431, 18.674], [1.136, 3.203, 14.448], [2.108, 9.069, 23.373], [0.358, 6.404, 22.278], [6.366, 7.784, 16.463], [2.212, 8.927, 14.889], [2.114, 7.816, 21.789], [7.347, 2.528, 23.753], [3.862, 7.778, 23.746], [9.106, 5.295, 21.998], [1.957, 8.03, 19.637], [3.854, 1.158, 22.273], [7.371, 4.502, 17.017], [8.847, 6.093, 17.834], [3.873, 6.965, 20.128], [0.469, 1.42, 20.015], [0.363, 7.775, 23.745], [2.383, 9.742, 18.763], [2.106, 5.289, 21.988], [9.106, 9.073, 23.378], [7.167, 6.158, 15.655], [7.741, 3.672, 15.077], [0.356, 10.216, 23.804], [7.136, 10.321, 18.446], [0.615, 0.248, 18.313], [0.402, 0.391, 16.318], [2.103, 0.041, 21.985], [0.354, 1.157, 22.278], [2.104, 3.82, 23.381], [8.986, 3.208, 17.399], [5.607, 7.819, 21.789], [8.996, 0.729, 18.33], [7.157, 3.686, 19.052], [6.092, 1.427, 14.068], [8.008, 8.592, 17.647], [0.797, 10.45, 13.325], [2.489, 7.24, 17.948], [5.874, 6.288, 18.001], [3.787, 7.426, 13.609], [8.329, 5.764, 13.892], [5.147, 0.885, 12.116], [6.632, 9.62, 15.536], [3.66, 2.445, 14.591], [5.974, 7.387, 13.193], [0.727, 5.424, 17.507], [9.742, 2.592, 15.438], [10.249, 9.365, 14.919], [3.762, 5.462, 17.664], [3.315, 8.959, 16.839], [5.661, 3.631, 14.175], [4.498, 7.391, 15.851]]}, "structure_after_r2SCAN": {"cell_angstrom": [10.5, 10.5, 29.0], "elements": "O O O O O O Si O O O O Si O Si O O O O O O Si Si O O O Si O O Si Si O O Si O O O Si Si O O O Si O Si O Si O O O O O Si Si Si O O Si Si O Si O Si O Si O O O Si O O O Si O O O Hf O O O Hf Hf Hf O O O Hf Hf O O O O O O O O O O O Hf O O Hf O Hf O Hf O O Hf Hf O O Hf O O Hf Hf Hf O O O O O Hf Hf Hf O O O O O O Hf O O O Hf Hf O O Hf Hf O O O O O O O O O Eu Eu Eu O O O O Eu Eu Eu Eu Eu O", "tags": "10001101011011010100010001101011110100110100101110011000110110110010001012112222121121221212222111111221211221212112211222212111121221121112221211111111111111111111", "positions_angstrom": [[5.212, 1.251, 17.938], [0.661, 9.747, 8.165], [6.392, 0.08, 5.9], [7.056, 6.276, 7.79], [7.366, 2.137, 11.427], [6.683, 4.264, 9.725], [3.548, 4.322, 8.412], [8.228, 0.582, 14.554], [1.014, 5.761, 5.542], [8.364, 7.992, 13.086], [9.033, 8.179, 9.277], [2.032, 4.522, 5.841], [2.506, 8.123, 9.198], [7.655, 9.002, 9.627], [0.21, 8.219, 6.047], [8.807, 2.192, 9.422], [8.786, 9.761, 6.89], [3.259, 5.524, 9.49], [6.623, 9.384, 8.315], [3.448, 2.837, 9.059], [7.683, 5.137, 8.721], [6.891, 8.317, 12.449], [4.848, 4.446, 7.443], [6.923, 8.059, 5.965], [3.56, 4.6, 5.189], [9.927, 6.788, 9.388], [2.954, 7.081, 11.601], [0.083, 6.417, 7.954], [1.856, 9.597, 9.242], [8.781, 2.547, 7.915], [10.054, 1.422, 11.465], [3.829, 9.806, 13.171], [6.69, 0.146, 14.282], [6.578, 9.914, 12.756], [0.452, 0.403, 5.787], [2.386, 1.283, 12.085], [10.4, 6.648, 6.344], [6.131, 1.59, 6.468], [3.093, 4.985, 14.012], [9.37, 4.978, 15.413], [1.228, 3.154, 5.392], [2.204, 3.762, 14.641], [7.602, 1.926, 7.027], [0.953, 1.858, 6.353], [0.724, 6.635, 10.34], [5.069, 4.354, 5.836], [8.765, 5.734, 9.79], [6.811, 8.243, 10.79], [5.052, 3.071, 11.646], [2.431, 1.623, 6.963], [10.278, 2.245, 7.407], [0.936, 0.608, 11.789], [8.618, 1.354, 10.743], [3.51, 1.493, 8.155], [5.62, 2.829, 5.516], [5.017, 1.381, 7.621], [9.608, 6.046, 16.599], [6.532, 3.595, 11.232], [8.871, 6.285, 5.857], [2.391, 6.776, 10.168], [1.155, 9.965, 10.648], [7.275, 6.494, 6.199], [6.978, 4.566, 12.428], [0.279, 5.122, 19.057], [2.263, 4.556, 7.453], [8.531, 4.134, 7.783], [8.137, 10.383, 10.319], [10.399, 9.663, 6.72], [6.222, 5.468, 5.444], [3.064, 0.186, 8.964], [-0.115, 6.479, 19.931], [7.186, 9.444, 6.779], [6.86, 9.034, 19.907], [3.379, 10.203, 23.708], [9.769, 7.458, 15.873], [5.299, 7.568, 19.592], [8.616, 2.556, 21.707], [6.876, 7.763, 23.663], [6.882, 10.206, 23.711], [5.127, 3.804, 23.291], [3.535, 2.262, 16.809], [6.878, 1.145, 22.186], [-0.432, 8.883, 19.14], [6.816, 1.259, 20.046], [3.377, 2.51, 23.658], [8.4, 7.686, 19.281], [3.382, 6.39, 22.185], [8.629, 0.026, 21.897], [9.981, 3.854, 19.595], [3.376, 4.953, 23.716], [1.816, 4.7, 19.318], [1.622, 2.55, 21.706], [-0.118, 4.95, 23.72], [8.624, 7.804, 21.705], [5.131, 0.027, 21.894], [2.345, 3.908, 16.29], [1.649, 1.773, 17.866], [3.275, 0.469, 15.998], [1.802, 2.668, 19.613], [6.941, 6.51, 20.12], [5.049, 3.762, 16.429], [5.131, 9.055, 23.283], [5.124, 2.553, 21.703], [2.483, 0.286, 14.147], [6.877, 4.955, 23.72], [8.456, 2.532, 19.307], [5.014, 8.915, 18.035], [-0.128, 2.508, 23.661], [8.626, 3.805, 23.295], [5.149, 2.444, 19.583], [5.13, 5.274, 21.901], [3.364, 1.478, 20.167], [6.879, 6.393, 22.191], [3.68, 3.395, 18.61], [0.737, 3.218, 14.283], [1.632, 9.052, 23.283], [-0.118, 6.387, 22.188], [6.008, 7.762, 16.44], [1.909, 8.928, 14.814], [1.638, 7.799, 21.699], [6.871, 2.512, 23.663], [3.386, 7.761, 23.656], [8.63, 5.278, 21.908], [1.477, 8.011, 19.581], [3.378, 1.141, 22.183], [6.925, 4.46, 16.978], [8.424, 6.08, 17.786], [3.414, 6.952, 20.018], [0.0, 1.403, 19.952], [-0.113, 7.758, 23.655], [1.906, 9.741, 18.781], [1.63, 5.272, 21.898], [8.63, 9.056, 23.288], [6.765, 6.121, 15.632], [7.283, 3.607, 15.094], [-0.12, 10.199, 23.714], [6.694, 10.319, 18.413], [0.142, 0.215, 18.274], [-0.014, 0.286, 16.295], [1.627, 0.024, 21.894], [-0.122, 1.14, 22.188], [1.628, 3.804, 23.291], [8.534, 3.197, 17.393], [5.131, 7.802, 21.699], [8.541, 0.721, 18.275], [6.684, 3.655, 19.001], [5.671, 1.377, 13.933], [7.589, 8.589, 17.599], [0.607, 10.481, 13.247], [1.964, 7.253, 17.883], [5.494, 6.295, 17.961], [3.541, 7.441, 13.623], [8.027, 5.847, 13.873], [4.769, 0.85, 11.888], [6.227, 9.552, 15.401], [3.25, 2.43, 14.532], [5.829, 7.335, 13.155], [0.306, 5.401, 17.474], [9.337, 2.554, 15.393], [9.879, 9.316, 14.753], [3.329, 5.49, 17.577], [2.929, 8.99, 16.855], [5.277, 3.637, 14.079], [4.128, 7.332, 15.88]]}, "run_times": ["melt and quench of 2 cells with the learned potential PET-MAD, 64 runs (164 atoms): 2,331 to 5,099 s each on 4 vCPUs (AMD EPYC, Intel Xeon).", "r²SCAN relaxation in VASP, 128 runs (164 atoms): 930 to 4,250 s each on 16 vCPUs (AMD EPYC, Intel Xeon).", "HSE06 single point in VASP, 4 runs (164 atoms): 1,273 to 1,551 s each on 16 vCPUs (AMD EPYC)."]}